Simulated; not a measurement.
{"formula": "Fr3Ag3Bi2", "space_group": "R-3m", "property": "spin–orbit splittings at the band edges", "method": {"name": "r²SCAN with spin–orbit coupling", "program": "dft", "known_error": "In our tests on 11 semiconductors with no atom heavier than tellurium, r²SCAN's split-off energies were typically 5% under the measured ones (in Carrier and Wei, arXiv:cond-mat/0403409), while its gaps are usually too narrow, and its spin splittings have had only one test against measurement (Sakano et al., arXiv:1205.3005)."}, "notes": ["The bands, and so the gap, were made self-consistent with spin–orbit coupling, with no atom moved.", "The crystal has an inversion, which with time reversal keeps every level twofold, so no band's spins are split.", "Coordinates of k are in the reciprocal axes of the conventional cell.", "The remaining notes are on the crystal's structure and ground state.", "Nearly all the compounds of Fr from which the hull is built are copies of like elements' compounds, so a missing competing phase is likelier than usual.", "The gap in r²SCAN+rVV10 is typically 20 to 30% too narrow, by our tests.", "With spin–orbit coupling a gap in r²SCAN+rVV10 is usually too narrow, so it needn't be nearer the real one than the gap without."], "structure": {"cell": {"a": 6.773, "c": 23.528}, "sites": [["Fr", "3a", 0, 0, 0], ["Fr", "6c", 0, 0, 0.4151], ["Ag", "9d", 0.5, 0, 0.5], ["Bi", "6c", 0, 0, 0.2506]], "relaxed_in": "r²SCAN+rVV10", "starting_structure": "a guess, made by putting other elements into another crystal's structure, with its cell estimated from like compounds, by learned potentials and a fit to DFT's volumes"}, "values": {"r²SCAN_gap_without_the_coupling_eV": 1.29, "r²SCAN_gap_with_the_coupling_eV": 1.12, "valence_top_at": "near k = (0.21, 0.39, 1.02)", "conduction_bottom_at": "Γ", "valence_spin_splitting_meV": 0, "valence_spin_splitting_coefficient_α_eV_Å": 0, "conduction_spin_splitting_meV": 0, "conduction_spin_splitting_coefficient_α_eV_Å": 0}, "ground_state": {"method": "r²SCAN+rVV10", "program": "dft", "energy_above_hull_meV_per_atom": 22, "magnetic_order": "none"}, "notes_on_the_results": {"notes": ["Without the coupling, neither edge is a threefold level that lies clear of the other bands, so no split-off energy is given."]}, "run_times": {"this_property": ["r²SCAN single point, 2 runs (8 atoms): 12 s (36 k-points) and 25 s (196 k-points) on 4 vCPUs (Intel Xeon).", "r²SCAN single point with band energies, 3 runs (8 atoms, 36 k-points): from 14 s (bands at 15 k-points) to 25 s (bands at 40 k-points) on 4 vCPUs (Intel Xeon), summing to 55 s.", "r²SCAN+SOC single point with band energies (8 atoms, 36 k-points, with a search for the band edges over many further k-points): 4.5 min on 16 vCPUs (Intel Xeon).", "Together these used 79 vCPU-minutes."]}}